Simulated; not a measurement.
{"formula": "CdAlSbS", "space_group": "R3m", "property": "band gap", "method": {"name": "HSE06, without phonons or spin–orbit coupling, but for the values that name the coupling", "program": "dft", "known_error": "In our tests on 150 semiconductors to which it gave 1 to 4 eV, HSE06 missed the measured gap by 0.3 eV on average, and was up to about 1 eV too narrow in ionic ones."}, "notes": ["The change that spin–orbit coupling makes to the gap is from HSE06 made self-consistent with it.", "In our tests on 16 gaps under 4 eV, HSE06 with the coupling was 0.2 eV narrower than measured on average, and it can be 1 eV narrower in an ionic crystal."], "values": {"band_gap_eV": 1.05, "gap_type": "direct", "valence_top_at": "Γ", "conduction_bottom_at": "Γ", "least_direct_gap_eV": 1.05, "band_gap_with_spin_orbit_eV": 0.84, "least_direct_gap_with_spin_orbit_eV": 0.84}, "structure": {"cell": {"a": 4.265, "c": 20.565}, "sites": [["Cd", "3a", 0, 0, 0], ["Al", "3a", 0, 0, 0.4884], ["Sb", "3a", 0, 0, 0.8658], ["S", "3a", 0, 0, 0.3772]], "relaxed_in": "r²SCAN+rVV10", "starting_structure": "a calculated one, made by putting other elements into a structure from the Materials Project or the Crystallography Open Database and relaxing it with the learned potential PET-OMat"}, "ground_state": {"method": "r²SCAN+rVV10", "program": "dft", "energy_above_hull_meV_per_atom": 36, "band_gap_eV": 0.64, "band_gap_with_spin_orbit_eV": 0.45, "magnetic_order": "none"}, "run_times": {"this_property": ["HSE06 single point with band energies (4 atoms, 196 k-points, bands at 1 k-point): 50 s on 16 vCPUs (AMD EPYC).", "HSE06 single point (4 atoms, 32 k-points): 4 s on 16 vCPUs (AMD EPYC).", "HSE06+SOC single point (4 atoms, 32 k-points): 23 s on 16 vCPUs (Intel Xeon).", "Together these used 21 vCPU-minutes."]}}